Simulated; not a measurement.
{"formula": "Cu2CoSiS4", "space_group": "I-42m", "property": "piezoelectric response", "method": {"name": "r²SCAN, from the Berry phases and stresses of strained cells, the Born charges and the vibrations at Γ, at 0 K, with those charges from Berry phases, and with the electronic permittivity in PBEsol+U (U = 3.32 eV on Co), in its magnetic order and averaged over that order's domains", "program": "dft", "known_error": "In our tests of r²SCAN on three crystals like wurtzite, d₃₃ was 2 to 20% from the measured one, and a soft crystal's coefficients, or those whose electrons' and atoms' parts largely cancel, can be much further off; none of those tests was on a magnet."}, "notes": ["The coefficients are the independent ones of one structural domain, in Voigt's notation, with x along a and y in the plane of a and b. e is for a held strain, and d for a free crystal.", "The remaining notes are on the crystal's structure and ground state.", "r²SCAN can choose the wrong magnetic order, or give one to a crystal that really has none."], "caution": "Some of these results are doubtful; see the notes after them.", "values": {"largest_longitudinal_e_C_per_m2": 0.16, "largest_longitudinal_d_pC_per_N": 1.6, "largest_shear_d_pC_per_N": 4.1, "size_of_hydrostatic_d_pC_per_N": 0.0, "largest_longitudinal_g_mV_m_per_N": 14.5, "largest_thickness_coupling_k2_percent": 0.1, "largest_shear_thickness_coupling_k2_percent": 0.7, "largest_clamped_film_e31f_C_per_m2": 0.2, "largest_harvesting_figure_GPa": 0.4, "e_C_per_m2": {"e14": 0.2, "e36": 0.0}, "d_pC_per_N": {"d14": 4.1, "d36": -0.1}, "elastic_constants_GPa": {"C11": 121, "C12": 76.3, "C13": 70.5, "C33": 121, "C44": 49.9, "C66": 55.6}}, "structure": {"cell": {"a": 5.195, "c": 10.418}, "sites": [["Cu", "4d", 0, 0.5, 0.25], ["Co", "2a", 0, 0, 0], ["Si", "2b", 0, 0, 0.5], ["S", "8i", 0.2376, 0.2376, 0.3785]], "relaxed_in": "r²SCAN", "starting_structure": "a measured one from the Crystallography Open Database"}, "ground_state": {"method": "r²SCAN", "program": "dft", "energy_above_hull_meV_per_atom": 0, "magnetic_order": "antiferromagnetic"}, "notes_on_the_results": {"notes": ["Perturbation theory here doesn't take r²SCAN with spin, so the electronic permittivity, on which k² and g rest in part, is PBEsol+U's. HSE06 gave no electronic permittivity. The response to a field didn't converge with the k-points of our usual mesh, and no finer one was run. So PBEsol stood in for HSE06, with a U of 3.32 eV on Co. In our tests PBEsol+U's value was 8 to 34% above HSE06's in seven magnets, and 81% in one with a narrow gap, so it doesn't compare well with another crystal's in HSE06.", "The longitudinal e is largest in size along (x, y, z) = (0.58, 0.58, 0.58), at +0.16 C/m². Of that, +0.80 comes from the electrons with the atoms held, and −0.64 from the atoms' shifts.", "A plate's most nearly longitudinal thickness vibration has a coupling k² of up to 0.1%, with the plate's normal along (x, y, z) = (0.58, 0.58, 0.58). Along it, the static permittivity with the cell held is 12.1, and the stiffness against stretching is 158 GPa. A shear thickness vibration's k² is up to 0.7%, with the normal along the lattice's [110]. Its motion is along (x, y, z) = (0.00, 0.00, 1.00), with an e of 0.20 C/m² in size and a stiffness at zero field of 49.9 GPa. The static permittivity along that normal is 12.5.", "In a film that its substrate holds in the plane, the transverse coefficient e₃₁,f, which is the charge on its faces for a stretch in the plane, is up to 0.20 C/m² in size, with the film's normal along a. With that normal, e₃₁,f is −0.20 C/m² for a stretch along (x, y, z) = (0.00, 0.71, −0.71), against +0.20 for one across that. Of the −0.20, −0.78 comes from the electrons with the atoms held, and +0.58 from the atoms' shifts, to which the vibration at 474 cm⁻¹ (60% Si and 40% S, by kinetic energy) gives +0.34. The harvesting figure e₃₁,f²/ε is up to 0.4 GPa, with the normal along a, where the film's relative permittivity is 12.5.", "In size, the largest longitudinal d is 1.6 pC/N, along (x, y, z) = (0.58, 0.58, 0.58). The largest voltage coefficient g of a plate with electrodes on its faces, which is d over the free crystal's permittivity, both along its normal, is 14.5 mV m/N, along (x, y, z) = (0.57, 0.57, 0.59). The largest shear coefficient of any cut is 4.1 pC/N in size, with the field along a, and the shear in the plane normal to the field. The crystal isn't polar, so an equal pressure on all sides gives no polarisation.", "The electrons' and the atoms' parts largely cancel, so e and the figures that follow from it are rough.", "For comparison, the crystal was relaxed again and calculated wholly in PBEsol, with a U of 3.32 eV on Co. Its volume there is 1.7% smaller. That gives a largest longitudinal e of 0.18 C/m² and d of 1.8 pC/N. That relaxation, and any run in PBEsol with phonons or Berry phases, count in this record's times, but not in its values.", "The remaining notes are on the crystal's structure and ground state.", "Without a U, the gap in r²SCAN of a compound with moments on an open d shell can be several times too narrow."]}, "run_times": {"this_property": ["r²SCAN finite-difference Γ-point phonons with their ground state (16 atoms, 98 k-points, spin-polarised): 28 min on 16 vCPUs (AMD EPYC).", "r²SCAN single point with Berry-phase polarisation, 34 runs (16 atoms, spin-polarised): from 2.6 min to 11 min (both of those: 7×7×7 k-mesh) on 16 vCPUs, summing to 3.6 h.", "HSE06 single point (16 atoms, 30 k-points, spin-polarised): 4.8 min on 16 vCPUs (AMD EPYC).", "HSE06 DFPT permittivity and Born charges with their ground state (16 atoms, 30 k-points, spin-polarised): 33 min on 32 vCPUs (AMD EPYC).", "PBEsol+U single point, 6 runs (16 atoms, spin-polarised): from 10 s (25 k-points, light settings) to 1.8 min (50 k-points) on 4 vCPUs, summing to 3.0 min.", "PBEsol+U single point, 3 runs (16 atoms, spin-polarised): from 18 s to 36 s (both of those: 144 k-points) on 16 vCPUs, summing to 88 s.", "PBEsol+U search for the lowest filling of the orbitals, 3 runs (16 atoms, 15 k-points, spin-polarised, light settings): 9 to 24 s each on 4 vCPUs, summing to 43 s.", "PBEsol+U single point with band energies, 5 runs (16 atoms, 144 k-points, spin-polarised): from 18 s (bands at 11 k-points) to 1.9 min (bands at 154 k-points) on 16 vCPUs, summing to 4.5 min.", "PBEsol+U DFPT permittivity and Born charges with their ground state (16 atoms, 98 k-points, 256-point k-mesh for the field's response in a reduced basis, spin-polarised): 8.6 min on 16 vCPUs (AMD EPYC).", "PBEsol+U relaxation (16 atoms, 72 k-points, spin-polarised, 5 steps): 2.3 min on 16 vCPUs (Intel Xeon).", "PBEsol+U DFPT Γ-point phonons, permittivity and Born charges with their ground state (16 atoms, 98 k-points, 256-point k-mesh for the field's response in a reduced basis, spin-polarised): 44 min on 16 vCPUs (AMD EPYC).", "PBEsol+U single point with Berry-phase polarisation, 9 runs (16 atoms, 9×9×9 k-mesh, spin-polarised): 5.0 to 12 min each on 32 vCPUs (AMD EPYC), summing to 66 min.", "Together these used 136 vCPU-hours."]}}